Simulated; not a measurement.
{"formula": "Cs2Ca2Be3F12", "space_group": "P2_13", "property": "effective masses", "method": {"name": "r²SCAN without spin–orbit coupling or phonons, as the bare bands' conductivity masses, averaged over each edge's carriers at 300 K", "program": "The DFT code and BoltzTraP2 26.3.1", "known_error": "We have no test on bands as narrow as its holes', whose masses depend strongly on the functional, and whose real carriers often hop as small polarons, while in our tests the electrons' masses of 12 semiconductors were 8% off HSE06's."}, "notes": ["The distance to the next band is the least at one k-point, among the states within 0.1 eV of the edge.", "A density-of-states mass gives the effective density of states at 300 K, and can lie under the conductivity mass where a band isn't parabolic.", "Values are capped at 50 mₑ. A heavier mass is only rough, and the interpolation's noise can make it far too light.", "The remaining notes are on the crystal's structure and ground state.", "The gap of a halide in r²SCAN is typically 25 to 35% too narrow, by our tests."], "caution": "Some of these results are doubtful; see the notes after them.", "structure": {"cell": {"a": 10.644}, "sites": [["Cs", "4a", 0.0633, 0.0633, 0.0633], ["Cs", "4a", 0.2944, 0.2944, 0.2944], ["Ca", "4a", 0.5808, 0.5808, 0.5808], ["Ca", "4a", 0.8424, 0.8424, 0.8424], ["Be", "12b", 0.0311, 0.7382, 0.1247], ["F", "12b", 0.0032, 0.1004, 0.3475], ["F", "12b", 0.022, 0.9429, 0.7926], ["F", "12b", 0.012, 0.8175, 0.246], ["F", "12b", 0.0801, 0.169, 0.7496]], "relaxed_in": "r²SCAN", "starting_structure": "a measured one from the Crystallography Open Database"}, "values": {"electron_mass_mₑ": 0.56, "electron_density_of_states_mass_mₑ": 0.55, "effective_density_of_conduction_states_at_300_K_per_cm3": 1e+19, "conduction_bottom_at": "Γ", "distance_to_the_next_conduction_band_eV": 1.06, "hole_mass_mₑ": "over 50", "hole_density_of_states_mass_mₑ": 31, "effective_density_of_valence_states_at_300_K_per_cm3": 4.3e+21, "valence_top_at": "Γ", "distance_to_the_next_valence_band_eV": 0.0}, "ground_state": {"method": "r²SCAN", "program": "dft", "energy_above_hull_meV_per_atom": 0, "magnetic_order": "none"}, "notes_on_the_results": {"notes": ["Holes, whose edge lies at Γ: 86 mₑ in all directions. Their density-of-states mass, with all bands and valleys, is 30.9 mₑ. At the edge's own wavevector, the next band lies 0.01 eV lower. Among the states within 0.1 eV of the edge, that vertical distance falls to zero.", "A check of the slopes at some points suggests that the interpolation makes the holes about 10% too heavy."]}, "run_times": {"this_property": ["r²SCAN single point with band energies, 8 runs (76 atoms, 3×3×3 k-mesh): from 18 s (bands at 1 k-point) to 5.5 min (bands at 160 k-points) on 16 vCPUs (AMD EPYC), summing to 24 min.", "BoltzTraP2, band interpolation and Boltzmann transport (76 atoms, 41 bands, 76 irreducible k-points): 4 s on 4 vCPUs (Intel Xeon).", "Together these used 6.4 vCPU-hours."]}}